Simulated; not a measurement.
{"formula": "MgAu2F8", "space_group": "P2_1/c", "property": "point defect", "of": {"defect": "Cl on F's site", "site": ["F", "4e", 0.4287, 0.6974, 0.2788]}, "method": {"name": "r²SCAN supercell at one k-point, searched from several starting structures in PBEsol, corrected for its size, and set against HSE06's band edges", "program": "VASP 6.6.1, with our DFT code for the band edges and the permittivity, and pydefect 0.10.1 for the correction"}, "notes": ["The band edges are HSE06's, by our DFT code, 4.2 eV apart. Aligned by the mean electrostatic potential, HSE06's valence-band top lies 1.04 eV below r²SCAN's, and its conduction-band bottom 0.67 eV above r²SCAN's, whose gap is 2.47 eV with the supercell's settings. These values leave out spin–orbit coupling, which narrows the ground state's gap by 0.14 eV. Unless it is said below, a deep level stays put while those edges move, so its depth changes by that edge's shift.", "An electron that might trap itself beside it wasn't sought. Only the nearest neighbours are listed, so longer bonds may be left out.", "The remaining notes are on the crystal's structure and ground state.", "In our tests on compounds of Rh, Ir, Pd, Pt or Au with oxygen or a halogen, the gap in r²SCAN was typically 30 to 50% narrower than HSE06's, which may itself be too wide.", "With spin–orbit coupling a gap in r²SCAN is usually too narrow, so it needn't be nearer the real one than the gap without."], "caution": "Some of these results are doubtful; see the notes after them.", "structure": {"cell": {"a": 5.494, "b": 5.543, "c": 10.694, "beta": 109.55}, "sites": [["Mg", "2a", 0, 0, 0], ["Au", "4e", 0.3715, 0.206, 0.3363], ["F", "4e", 0.0739, 0.0986, 0.19], ["F", "4e", 0.1671, 0.2109, 0.4553], ["F", "4e", 0.3251, 0.6866, 0.521], ["F", "4e", 0.4287, 0.6974, 0.2788]], "relaxed_in": "r²SCAN", "starting_structure": "a measured one from the Crystallography Open Database"}, "values": {"stable_charges": null, "transition_levels": null, "formation_energy_with_fermi_level_at_valence_band_top_eV": null, "formation_energy_with_fermi_level_in_mid_gap_eV": null}, "ground_state": {"method": "r²SCAN", "program": "our DFT code", "energy_above_hull_meV_per_atom": 0, "magnetic_order": "none"}, "notes_on_the_results": {"notes": ["Charges from +2 to −2 were calculated, in a supercell of 88 atoms whose images lie 11.1 Å apart. There, at one mean-value k-point, away from Γ, VASP relaxed 16 defect structures with PBEsol, and then, with r²SCAN, the best at each charge that the defect held. A relaxation stops, often at its first step in the second functional, once it is predicted to gain under 4 meV more in the first or 8 meV in the second, and that gain is counted. One that runs out of steps may have up to 50 meV left. The size correction (after Kumagai and Oba) uses a static permittivity of 3.8 to 4.9 by axis. Of three sites it is on the one that is lowest at a charge of 0, by 0.28 and 0.29 eV in PBEsol. Its other charges were started only there, and on another site its levels may differ. Of the four sites that F has, only three were calculated.", "The defect's levels aren't settled, since at a charge of −2 a run didn't finish or didn't settle.", "The study goes on without counting those runs of the defect, so none of the numbers below is settled. That leaves no calculated state at a charge of −2, though one there may be stable. It may lie far lower, so any formation energy below may be far too high, and any charge beyond those that were calculated is a guess. As the Fermi level rises through the gap, the defect's charge goes from +1 to 0. (+1/0) lies 1.24 eV above the valence-band top and 2.94 eV below the conduction-band bottom: its hole traps itself on and around one Au (one with 1 Cl and 4 F neighbours). That comes from the closed shell's own orbital, counted from the band edge, which avoids the self-interaction that spreads such a carrier. This level moves with that edge, so HSE06's shift is no part of its depth. This study doesn't try the perfect crystal, which may trap a hole as deeply by itself.", "At a charge of 0, it has 1 Au at 2.21 Å, where F had 1 Au at 1.90 Å. At a charge of +1 the defect has the trapped hole. 42% of its orbital is on one Au, with 33% on one Cl and 7% on another Au nearby. The first Au's 4 bonds to F, of 1.92 to 1.97 Å, shorten by 0.01 Å, and its bond to Cl, of 2.93 Å, shortens by 0.34 Å.", "Formation energy, not settled: 1.14 eV with the Fermi level in mid-gap (−0.10 eV at the valence-band top and 1.14 eV at the conduction-band bottom), under the conditions of growth that favour the defect most, with chemical potentials, counted from the elements at 0 K, of −1.20 eV for Cl and −1.60 eV for F, in equilibrium with elemental Au, Cl₂ gas at 1000 K and 1 bar and solid MgF₂ from the Materials Project. Where the energy is below zero, the defect would form until it had moved the Fermi level.", "At a charge of +1 the defect can capture an electron from the conduction-band bottom, which frees 2.94 eV. Its luminescence isn't settled, since its levels aren't, so these numbers are only for information. The atoms then move, by 4.6 amu^½ Å in mass-weighted distance, and give 0.81 eV to phonons, so the emission peaks at 2.14 eV. Of that relaxation, 0.27 eV is the correction for the cell's size, mostly for the ions' polarisation beyond it. The motion and its forces are only those within the cell. By the forces that set off that motion, the phonons' mean energy is 40 meV, and so the Huang–Rhys factor is 20. That makes the band 0.42 eV wide at half its height in the cold, and 0.53 eV at 300 K. The two states' parabolas cross 1.4 eV up, which is the classical barrier to capture without light. Any error in HSE06's gap passes into these energies.", "At a charge of −2 at least one starting structure didn't settle, or rearranged the whole cell, and is left out.", "The remaining notes are on the crystal's structure and ground state.", "Learned potentials relaxed some other structures of this formula and put them higher, and DFT didn't calculate them, so one may still be lower."], "on_the_method": {"known_error": "This sort of defect wasn't checked systematically, but donors' levels deeper than 0.1 eV were 0.4 eV from measured ones on average, and anion vacancies' 0.6 eV; formation energies were 0.5 eV off for Schottky and Frenkel pairs, nearly all in halides, and a like calculation of neutral oxygen vacancies was 0.8 eV off."}}, "run_times": {"this_property": ["Our DFT code, r²SCAN single point (22 atoms, 36 k-points): 12 s on 4 vCPUs (AMD EPYC).", "Our DFT code, HSE06 single point with band energies (22 atoms, 36 k-points, bands at 4 k-points): 2.1 min on 16 vCPUs (AMD EPYC).", "Our DFT code, r²SCAN single point with band energies (22 atoms, 72 k-points, bands at 4 k-points): 19 s on 4 vCPUs (AMD EPYC).", "Our DFT code, r²SCAN DFPT Γ-point phonons, permittivity and Born charges with their ground state (22 atoms, 48 k-points, further k-points of its own for the field's response): 86 s on 16 vCPUs (AMD EPYC).", "pydefect, finite-size charge corrections, 17 runs: 2 to 8 s each on 4 vCPUs (AMD EPYC), summing to 47 s.", "Its runs, timed or not, include those on the perfect crystal, and any on an element, but not those behind its hull of competing phases."]}}